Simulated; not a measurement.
{"formula": "SrCaPd2Sn4", "space_group": "Amm2", "property": "surface energy and work function", "of": {"face": "(1 0 0)", "terminations": ["half a plane of Sn, with Sn at 0.72 Å and CaPd at 2.22 Å beneath it as cut", "half a plane of Sn, with SrPd at 1.54 Å beneath it as cut"]}, "method": {"name": "r²SCAN on a slab", "program": "dft", "known_error": "In our r²SCAN tests, work functions were 0.2 eV too low on average and up to 0.7 (37 faces of 16 crystals), and five elements' mean surface energies within 21% of measurement; compounds' are untested."}, "notes": ["The surface stress is rough: in our test on one face of a metal, it went from 0.8 to 1.9 N/m with the mesh and the thickness.", "The cut leaves half of one plane on each side, and a face that ends in a whole plane can have very different values.", "The cut breaks 13.6 Sr–Sn (3.32 to 3.68 Å), 9.7 Pd–Sn (2.80 to 2.81 Å), 7.8 Sn–Sn (3.09 to 3.48 Å), 3.9 Ca–Sn (3.28 Å) and 3.9 Sr–Ca (4.05 Å) bonds per nm², for the two new faces together.", "The slab's two sides differ, so its energy and stress are their means, and any pair of numbers is in the order of the terminations.", "The slab is bare and stoichiometric. A learned potential (PET-OMat) chose its cut and starting positions, from which r²SCAN relaxed it, with its middle held. A reconstruction may have been missed, and no other thickness was tried.", "The values leave out spin–orbit coupling."], "values": {"mean_surface_energy_J_per_m2": 0.78, "work_function_eV": [4.48, 3.59], "mean_tensile_surface_stress_averaged_over_directions_N_per_m": 1.4, "outer_atoms_move_out_from_slab_middle_A": [{"Sn": 0.1}, {"Sn": -0.25}]}, "structure": {"cell": {"a": 7.526, "b": 4.461, "c": 11.567}, "sites": [["Sr", "2a", 0, 0, 0], ["Ca", "2b", 0.5, 0, 0.1305], ["Pd", "2a", 0, 0, 0.2721], ["Pd", "2b", 0.5, 0, 0.8593], ["Sn", "4c", 0.2052, 0, 0.7108], ["Sn", "4c", 0.3002, 0, 0.4163]], "relaxed_in": "r²SCAN", "starting_structure": "a calculated one from the Open Quantum Materials Database", "slab": {"atoms": 32, "thickness_A": 15.1, "surface_cell": {"a": 6.2, "b": 8.84, "gamma": 70.2}}}, "ground_state": {"method": "r²SCAN", "program": "dft", "energy_above_hull_meV_per_atom": 12, "magnetic_order": "none"}, "notes_on_the_results": {"notes": ["Another cut of this face gives 0.76 J/m², as the mean of its two sides.", "Another cut of this face gives 0.78 J/m², as the mean of its two sides.", "Another cut of this face gives 0.88 J/m²."]}, "run_times": {"this_property": ["The learned potential PET-OMat, first guess at the structure, which DFT may not use (8 atoms): 7 s on 4 vCPUs (Intel Xeon).", "The learned potential PET-OMat, screening and relaxations of candidate slabs, 3 runs (at most 112 atoms): from 28 s (1 face) to 3.8 min (14 faces) on 16 vCPUs, summing to 4.8 min.", "r²SCAN relaxation in a fixed cell, 6 runs (cell with vacuum): from 57 s (24 atoms, 45 k-points, 5 steps) to 2.1 min (32 atoms, 30 k-points, 5 steps) on 16 vCPUs, summing to 7.8 min.", "r²SCAN single point, 10 runs: from 18 s (8 atoms, 1,200 k-points) to 3.8 min (32 atoms, 63 k-points, cell with vacuum) on 16 vCPUs, summing to 18 min.", "Together these used 8.1 vCPU-hours.", "These runs were for 6 cuts of its faces together."]}}